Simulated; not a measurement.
{"material": "amorphous SiO₂/largely crystalline HfO₂ with an oxide layer of 50% Al and 50% Bi", "family": "dipole layers between amorphous silica and largely crystalline hafnia", "design": {"dopant": "Bi", "codopant": "Al", "share": 50}, "added_cations_1e14_per_cm2": {"Al": 3.63, "Bi": 3.63}, "method": "Learned potentials made this structure. NEP89 quenched the two films, and PET-MAD relaxed them, and then, with every mass set to 25 u, melted the middle of the stack at 5000 K, held it at 3200 K for 4.5 ps, cooled it to 1400 K in 9 ps and then to 100 K, and relaxed it. r²SCAN at 500 eV (PAW, Γ point, dipole correction) then relaxed it for up to 12 steps, towards 0.12 eV/Å. Atoms tagged 0 stayed where the potentials put them, and those tagged 2 moved as one body. The undoped stacks' and crystalline oxides' values were calculated beforehand in the DFT code, with the same PAW files. A threshold shift is the vacuum step of a blank, which is the same stack with a layer of HfO₂, less this stack's.", "check_against_measurements": "This method missed its check: for six elements, differences between mean shifts were 0.32 V off, where 0.25 was allowed and predicting no change gives 0.44. That supports a large change's direction, and not its size. The other quantities are unchecked. Measured with Al alone, in other stacks: +40 mV for each 10¹⁴/cm² (Suarez-Segovia et al., IEEE Electron Device Letters), and +0.12 V for 0.56 nm of its oxide (Zheng et al., IEEE Transactions on Electron Devices, 2022). No measured shift was compared for Bi.", "limits": "There is no silicon channel, gate metal or fixed charge, and the layer was put at the interface by hand. The potentials have no explicit long-range electrostatics. PET-MAD's energies favour large dipoles more than r²SCAN's do, so it probably exaggerates differences between layers. The slab's free faces can set its gap. The melt's height is fixed by an assumed volume for each oxide, which the added thickness mostly repeats.", "note": "This is one small glass. Its step scatters from glass to glass by 0.6 to 1.2 V, depending on the layer, so only the mean of many is a prediction. A state's shares are as the DFT code divides it among the atoms, and another division would give other shares.", "zero_of_the_shifts": "The blank only adds HfO₂ to HfO₂, which should shift nothing, yet its vacuum step lies 0.26 ± 0.05 V from that of the stack with no layer, for an unknown cause. So the zero of these shifts is unsure by about that much, and those from the blank were mostly more negative than the measured ones.", "threshold_shift_of_all_cells_V": {"mean": -0.333, "standard_error": 0.073, "cells": 126, "mean_from_the_stack_with_no_layer": -0.07}, "r2SCAN": {"vacuum_step_hafnia_less_silica_eV": -1.579, "slab_gap_eV": 3.608, "highest_filled_state_shares": {"Si": 0.0, "O": 0.94, "Hf": 0.04, "Al": 0.01, "Bi": 0.0}, "lowest_empty_state_shares": {"Si": 0.0, "O": 0.47, "Hf": 0.09, "Al": 0.01, "Bi": 0.43}, "threshold_shift_V": -0.216, "largest_force_left_eV_per_angstrom": 0.087, "dopants": {"Al": {"effective_coordination_number": 4.09, "oxygen_bond_angstrom": 1.78, "share_of_its_oxygens_on_Si": 0.13, "share_of_its_oxygens_on_Hf": 0.73}, "Bi": {"effective_coordination_number": 3.52, "oxygen_bond_angstrom": 2.196, "share_of_its_oxygens_on_Si": 0.23, "share_of_its_oxygens_on_Hf": 0.54}}, "Si_O_Si_bridges": 44, "oxygens_on_one_Si": 7, "O_O_bonds": 0}, "structure_from_the_learned_potentials": {"cell_angstrom": [10.5, 10.5, 29.0], "elements": "Si O O Si O O Si O O O O O O O O O O O Si Si O Si O O O O Si Si O O Si O O Si Si O Si O Si Si O O O O Si Si O O O O O O O Si Si O O O Si Si Si O O Si O O O Si O O O Si O O O O Hf O O O O Hf O O O O Hf O O O O O O Hf O Hf O O Hf O O O O Hf Hf Hf Hf Hf O Hf Hf Hf Hf O Hf Hf Hf O Hf O O O O Hf O Hf O O O O O O O O O O Hf O O Hf O Hf O O O Al Al O O O O O Bi Bi Al Bi O O O O O O Bi Al", "tags": "00100110100011011001000010011011101100100111100001101101110010010111010111121121111211222212122221221222112121112122112211122111221212221122211211111111111111111111", "positions_angstrom": [[9.808, 4.388, 6.045], [6.827, 3.411, 7.838], [9.615, 6.723, 12.196], [0.954, 9.727, 6.492], [6.502, 7.398, 5.496], [4.893, 6.626, 9.908], [2.987, 4.511, 9.214], [2.878, 5.903, 8.4], [8.693, 7.527, 9.824], [0.759, 0.532, 5.506], [5.803, 4.938, 6.048], [9.678, 7.114, 7.5], [5.12, 5.732, 12.472], [6.032, 10.496, 16.226], [9.866, 4.404, 7.659], [3.065, 8.361, 9.256], [9.846, 1.35, 11.878], [4.779, 7.23, 7.333], [6.358, 0.833, 6.48], [8.625, 0.469, 11.271], [8.28, 4.0, 5.65], [10.03, 7.358, 5.937], [0.396, 3.266, 5.552], [7.738, 0.859, 7.379], [5.966, 3.17, 13.036], [0.888, 8.255, 5.811], [6.811, 3.658, 6.242], [10.032, 7.03, 10.663], [2.678, 9.927, 11.302], [4.859, 0.7, 7.196], [0.09, 4.291, 9.104], [3.097, 7.305, 11.676], [9.317, 0.852, 14.812], [3.263, 0.778, 7.63], [5.838, 3.698, 9.073], [3.235, 4.814, 10.793], [3.914, 7.117, 8.676], [10.159, 9.804, 7.514], [5.917, 1.675, 12.324], [6.037, 6.415, 6.691], [4.265, 3.652, 8.657], [9.862, 2.817, 19.39], [6.306, 3.956, 10.49], [1.62, 3.786, 8.87], [4.134, 6.097, 11.276], [0.844, 1.93, 6.357], [7.196, 6.24, 7.85], [6.655, 10.052, 5.499], [10.175, 5.834, 5.37], [1.835, 1.923, 11.145], [0.058, 5.71, 9.883], [2.39, 1.992, 6.92], [0.762, 8.114, 10.656], [3.086, 0.946, 10.836], [7.415, 8.677, 5.893], [8.721, 9.704, 12.298], [10.063, 3.173, 10.134], [3.292, 0.926, 9.227], [9.21, 0.554, 8.026], [8.287, 7.394, 8.268], [0.335, 2.523, 11.43], [6.299, 2.237, 5.635], [8.869, 8.301, 5.249], [2.361, 8.438, 10.748], [10.222, 1.77, 7.556], [7.658, 5.244, 13.228], [4.475, 1.447, 11.54], [6.101, 4.766, 13.375], [7.6, 8.695, 7.536], [8.953, 0.319, 9.634], [2.43, 9.941, 7.16], [8.952, 6.162, 13.58], [9.568, 3.32, 16.415], [6.03, 0.674, 13.585], [6.201, 8.029, 19.826], [6.179, 9.034, 23.74], [9.631, 9.498, 14.16], [0.827, 8.255, 18.145], [2.681, 9.037, 23.742], [2.509, 2.814, 19.528], [2.624, 8.029, 19.804], [9.774, 9.524, 18.272], [8.222, 0.741, 17.866], [4.426, 6.631, 21.737], [6.41, 7.749, 16.399], [0.899, 0.366, 18.075], [4.424, 2.633, 23.314], [9.677, 6.595, 23.699], [0.928, 9.356, 21.928], [2.678, 3.782, 23.751], [6.203, 5.516, 19.968], [6.175, 1.34, 23.684], [4.436, 8.631, 18.182], [2.678, 10.471, 22.208], [0.92, 1.385, 21.729], [6.18, 10.472, 22.212], [4.424, 1.381, 21.728], [2.533, 8.941, 16.366], [9.679, 10.475, 22.214], [9.679, 9.039, 23.746], [9.552, 5.505, 20.017], [4.429, 9.354, 21.923], [7.928, 1.384, 21.732], [4.429, 7.887, 23.318], [0.935, 1.552, 19.668], [8.001, 1.778, 19.619], [0.925, 2.633, 23.319], [2.814, 4.456, 18.311], [6.172, 3.782, 23.741], [0.89, 6.862, 19.617], [7.965, 7.035, 19.611], [9.5, 4.476, 18.106], [7.93, 7.888, 23.319], [8.523, 6.226, 17.609], [6.176, 5.222, 22.218], [2.676, 5.223, 22.224], [4.419, 7.069, 19.615], [8.56, 7.472, 14.505], [0.928, 7.889, 23.324], [9.676, 1.343, 23.689], [2.699, 5.517, 20.11], [2.712, 0.29, 20.095], [6.194, 2.688, 20.231], [9.678, 5.225, 22.225], [7.931, 6.633, 21.736], [2.548, 9.468, 18.215], [9.614, 0.311, 20.064], [6.127, 0.302, 19.701], [7.928, 4.107, 21.931], [7.932, 9.356, 21.926], [4.138, 5.955, 17.922], [2.678, 6.594, 23.695], [9.669, 8.084, 19.907], [2.674, 1.34, 23.679], [0.927, 4.109, 21.936], [6.181, 6.592, 23.689], [6.166, 9.55, 18.051], [1.049, 9.457, 13.991], [4.423, 4.104, 21.926], [7.926, 2.636, 23.318], [9.675, 3.784, 23.751], [4.371, 1.685, 19.645], [4.697, 3.382, 18.349], [0.924, 6.636, 21.741], [0.444, 3.582, 12.623], [6.153, 4.02, 19.099], [2.611, 9.532, 14.767], [3.501, 0.628, 14.878], [5.612, 5.057, 14.903], [4.254, 8.766, 14.342], [0.923, 5.301, 18.134], [10.026, 5.4, 14.531], [4.207, 2.191, 16.201], [4.648, 6.886, 15.719], [5.131, 10.248, 14.705], [0.54, 3.612, 14.732], [9.375, 9.003, 16.247], [7.933, 8.595, 18.177], [7.642, 3.516, 18.341], [7.18, 1.263, 11.363], [2.536, 3.441, 16.548], [3.926, 0.803, 17.858], [7.936, 1.792, 15.982], [8.202, 7.611, 16.376]]}, "structure_after_r2SCAN": {"cell_angstrom": [10.5, 10.5, 29.0], "elements": "Si O O Si O O Si O O O O O O O O O O O Si Si O Si O O O O Si Si O O Si O O Si Si O Si O Si Si O O O O Si Si O O O O O O O Si Si O O O Si Si Si O O Si O O O Si O O O Si O O O O Hf O O O O Hf O O O O Hf O O O O O O Hf O Hf O O Hf O O O O Hf Hf Hf Hf Hf O Hf Hf Hf Hf O Hf Hf Hf O Hf O O O O Hf O Hf O O O O O O O O O O Hf O O Hf O Hf O O O Al Al O O O O O Bi Bi Al Bi O O O O O O Bi Al", "tags": "00100110100011011001000010011011101100100111100001101101110010010111010111121121111211222212122221221222112121112122112211122111221212221122211211111111111111111111", "positions_angstrom": [[9.808, 4.388, 6.045], [6.827, 3.411, 7.838], [9.516, 6.646, 12.157], [0.954, 9.727, 6.492], [6.502, 7.398, 5.496], [4.878, 6.63, 9.914], [2.969, 4.498, 9.194], [2.878, 5.903, 8.4], [8.668, 7.505, 9.821], [0.759, 0.532, 5.506], [5.803, 4.938, 6.048], [9.678, 7.114, 7.5], [5.035, 5.731, 12.48], [5.25, 10.649, 15.936], [9.866, 4.404, 7.659], [3.031, 8.344, 9.243], [9.585, 1.421, 11.873], [4.779, 7.23, 7.333], [6.358, 0.833, 6.48], [8.415, 0.534, 11.159], [8.28, 4.0, 5.65], [10.03, 7.358, 5.937], [0.396, 3.266, 5.552], [7.738, 0.859, 7.379], [5.801, 3.081, 12.992], [0.888, 8.255, 5.811], [6.811, 3.658, 6.242], [9.99, 6.98, 10.654], [2.619, 9.874, 11.298], [4.859, 0.7, 7.196], [0.064, 4.266, 9.097], [3.023, 7.252, 11.639], [8.791, 0.901, 14.51], [3.263, 0.778, 7.63], [5.837, 3.715, 9.069], [3.225, 4.777, 10.773], [3.914, 7.117, 8.676], [10.159, 9.804, 7.514], [5.718, 1.639, 12.188], [6.037, 6.415, 6.691], [4.265, 3.652, 8.657], [9.042, 2.96, 18.99], [6.294, 4.029, 10.478], [1.6, 3.764, 8.888], [4.087, 6.077, 11.245], [0.844, 1.93, 6.357], [7.196, 6.24, 7.85], [6.655, 10.052, 5.499], [10.175, 5.834, 5.37], [1.592, 1.759, 11.028], [0.044, 5.671, 9.887], [2.39, 1.992, 6.92], [0.707, 8.075, 10.64], [2.923, 0.901, 10.79], [7.415, 8.677, 5.893], [8.341, 9.701, 12.065], [9.943, 3.126, 10.037], [3.239, 0.887, 9.213], [9.21, 0.554, 8.026], [8.287, 7.394, 8.268], [0.176, 2.498, 11.356], [6.299, 2.237, 5.635], [8.869, 8.301, 5.249], [2.298, 8.393, 10.718], [10.222, 1.77, 7.556], [7.553, 5.056, 13.143], [4.257, 1.534, 11.463], [5.984, 4.676, 13.329], [7.6, 8.695, 7.536], [8.905, 0.34, 9.602], [2.43, 9.941, 7.16], [8.807, 6.044, 13.5], [8.842, 3.289, 16.129], [5.762, 0.518, 13.352], [5.412, 8.156, 19.397], [5.359, 9.178, 23.264], [9.14, 9.512, 13.908], [0.038, 8.386, 17.686], [1.861, 9.18, 23.266], [1.67, 2.976, 18.976], [1.82, 8.164, 19.356], [8.973, 9.651, 17.895], [7.412, 0.82, 17.491], [3.606, 6.775, 21.262], [5.74, 7.858, 15.822], [0.076, 0.507, 17.629], [3.604, 2.777, 22.838], [8.857, 6.739, 23.223], [0.108, 9.5, 21.453], [1.857, 3.926, 23.276], [5.386, 5.648, 19.486], [5.355, 1.484, 23.209], [3.657, 8.792, 17.773], [1.858, 10.615, 21.733], [0.1, 1.529, 21.253], [5.36, 10.615, 21.736], [3.603, 1.524, 21.252], [1.796, 9.182, 15.928], [8.859, 10.619, 21.739], [8.859, 9.182, 23.271], [8.754, 5.628, 19.574], [3.608, 9.498, 21.447], [7.108, 1.528, 21.257], [3.609, 8.031, 22.843], [0.12, 1.703, 19.206], [7.187, 1.94, 19.178], [0.105, 2.777, 22.843], [2.027, 4.618, 17.775], [5.352, 3.926, 23.266], [0.1, 6.99, 19.14], [7.174, 7.134, 19.166], [8.72, 4.576, 17.665], [7.11, 8.031, 22.843], [7.74, 6.315, 17.199], [5.356, 5.366, 21.742], [1.856, 5.366, 21.748], [3.615, 7.208, 19.137], [8.231, 7.37, 14.288], [0.108, 8.033, 22.848], [8.856, 1.487, 23.214], [1.939, 5.648, 19.593], [1.895, 0.461, 19.629], [5.352, 2.843, 19.761], [8.858, 5.369, 21.749], [7.111, 6.777, 21.261], [1.753, 9.618, 17.767], [8.817, 0.45, 19.627], [5.294, 0.446, 19.301], [7.108, 4.251, 21.456], [7.112, 9.5, 21.45], [3.373, 6.119, 17.387], [1.858, 6.738, 23.219], [8.879, 8.202, 19.474], [1.854, 1.484, 23.204], [0.107, 4.253, 21.461], [5.361, 6.736, 23.214], [5.41, 9.674, 17.719], [0.518, 9.483, 13.56], [3.603, 4.248, 21.451], [7.106, 2.78, 22.843], [8.855, 3.928, 23.275], [3.533, 1.859, 19.18], [3.886, 3.53, 17.859], [0.104, 6.78, 21.265], [0.45, 3.618, 12.457], [5.342, 4.158, 18.612], [2.077, 9.602, 14.306], [2.995, 0.688, 14.323], [5.448, 4.957, 14.836], [3.682, 8.77, 14.016], [0.13, 5.417, 17.674], [9.858, 5.279, 14.462], [3.572, 2.238, 15.728], [4.127, 6.764, 15.188], [4.598, 10.224, 14.352], [0.016, 3.276, 14.53], [8.593, 9.147, 15.898], [7.144, 8.669, 17.749], [6.841, 3.639, 17.901], [6.966, 1.32, 11.187], [1.839, 3.614, 15.946], [3.083, 0.982, 17.393], [7.288, 1.836, 15.548], [7.512, 7.683, 15.989]]}, "run_times": ["melt and quench of 2 cells with the learned potential PET-MAD, 64 runs (164 atoms): 3,528 to 5,524 s each on 4 vCPUs (AMD EPYC).", "r²SCAN relaxation, 128 runs (164 atoms): 132 to 892 s each on 16 vCPUs (AMD EPYC, Intel Xeon).", "HSE06 single point, 4 runs (164 atoms): 434 to 742 s each on 16 vCPUs (AMD EPYC, Intel Xeon)."]}